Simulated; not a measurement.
{"material": "Cmcm V₂B₃(010) on Pm-3m Ti₃InN(100)", "family": "joints between two conductors", "design": {"substrate": "Ti3InN", "film": "V2B3", "fit": 1}, "method": "One abrupt interface between two stoichiometric slabs in vacuum, at 0 K, with the film strained to the substrate. Indices are on the axes of each space group's standard setting. Each crystal was relaxed beforehand in r²SCAN+rVV10 in VASP. The learned potential PET-MAD ranked its faces and endings, and with D3 chose the arrangement, and but for magnetic metals and some other magnets set the film's thinning and inner displacements and each slab's far face, which DFT holds as they are. r²SCAN+rVV10 in our DFT code (PAW, 480 eV, dipole correction) relaxed up to 6 Å on each side of the interface, and the same atoms of each slab alone, for up to three pairs of endings. The values are those of the pair with the highest work of separation less the cost of its two cuts, which is the potential's less what the bare slabs gain in DFT.", "check_against_measurements": {"summary": "The works were compared with published values for 30 pairs. The 6 pairs of solid elements, whose values rest on estimated surface energies, were 0.27 J/m² off (root mean square), but the 24 of a metal on a carbide, nitride or boride, mostly measured as liquid drops and then raised by 28% (the median by which the solid metals' calculated surface energies exceed their liquids' measured surface tensions), were 1.3 J/m² too high on average, and their differences hardly beat predicting none (1.15 against 1.26 J/m²). The work functions of 41 faces, nearly all of elements, were 0.31 eV off, and 0.11 eV too low on average. Works between other compounds, and the distance, are unchecked. About a fifth of the library was added after this comparison: most of its magnets, ordered alloys and semimetals, every crystal of over 24 atoms, and those with Pr, Nd or a noble gas.", "properties": {"work of separation": {"bar": "missed, with an error in a change of 1.18 J/m², against a bar of 0.45 and 1.44 for predicting no change", "least_change_taken_as_resolved": "1.45 J/m²"}, "contact potential": {"bar": "missed, with an error in a change of 0.41 eV, against a bar of 0.30 and 0.82 for predicting no change", "least_change_taken_as_resolved": "0.45 eV"}}}, "warnings": ["Nothing tests how far the two crystals would react in time, or whether this interface could be grown. Other faces, endings or oxygen contents can give very different values."], "substrate": {"formula": "Ti3InN", "space_group": "Pm-3m", "lattice_lengths_A": [4.179, 4.179, 4.179], "face": "(100)", "cells_in_the_ending": 1, "outer_planes_before_relaxing": "Ti₂N, TiIn at 2.1 Å", "on_the_relaxed_bare_face": "each element's outermost atom lies at a depth of 0.0 Å for N, 0.3 Å for Ti and 2.2 Å for In", "bare_work_function_eV": 3.67}, "film": {"formula": "V2B3", "space_group": "Cmcm", "lattice_lengths_A": [3.02, 18.328, 2.968], "face": "(010)", "cells_in_the_ending": 1, "outer_planes_before_relaxing": "V, B at 0.7 Å, B at 1.6 Å, V at 2.5 Å", "on_the_relaxed_bare_face": "each element's outermost atom lies at a depth of 0.0 Å for V and 0.6 Å for B", "note": "The lattice lengths are the unstrained crystal's, and the bare levels the strained film's.", "bare_work_function_eV": 4.23}, "fit": "2 cells of V₂B₃(010) on 1 of Ti₃InN(100), with [10-1] along [010], in 17.5 Å² and 55 atoms; the film is strained by −0.4% and −2.2% in the plane and +0.6% along its normal", "values": {"work_of_separation_J_per_m2": 6.56, "shortest_distance_across_A": 2.0, "contact_potential_eV": 0.56}, "standard_errors": {}, "definitions": {"work_of_separation_J_per_m2": "The energy to part the interface into two relaxed slabs, with the film still strained.", "shortest_distance_across_A": "The shortest distance between an atom of the substrate and one of the film.", "contact_potential_eV": "The film's work function less the substrate's, on the bare faces that join."}, "search": ["the learned potential PET-MAD, with D3's dispersion, relaxed 32 placings of 2 pairs of endings, and has a work of separation of 7.25 J/m² for this one", "Ti₃InN ends, before relaxing and in one cell of its face, in Ti₂N, TiIn at 2.1 Å", "V₂B₃ ends, before relaxing and in one cell of its face, in V, B at 0.7 Å, B at 1.6 Å, V at 2.5 Å"], "other_endings": [], "bonding": "shortest distance across 2.00 Å (V–N, the film's atom first); contacts within 1.17 times their covalent radii and 0.7 Å of both atoms' shortest: V–N 5.7 per nm² at 2.00 Å, B–Ti 11.5 per nm² at 2.45 Å, V–Ti 22.9 per nm² at 2.76 Å", "structure": {"cell_A": [[4.179, 0.0, 0.0], [0.0, 4.179, 0.0], [0.0, 0.0, 43.2]], "symbols": "Ti In Ti Ti N Ti In Ti Ti N Ti In Ti Ti N V B B V B B V B B V V B B V B B V B B V V B B V B B V B B V V B B V B B V B B V", "substrate_atoms": 15, "positions_from_the_learned_potential_A": [[2.09, 2.09, 7.27], [4.18, 4.18, 7.08], [4.17, 2.09, 9.2], [2.09, 0.0, 9.2], [2.09, 2.09, 9.32], [2.09, 2.09, 11.36], [0.0, 0.0, 11.35], [4.17, 2.09, 13.42], [2.09, 4.18, 13.43], [2.08, 2.09, 13.42], [2.09, 2.09, 15.47], [0.0, 0.0, 15.5], [0.0, 2.09, 17.76], [2.09, 0.01, 17.76], [2.09, 2.09, 17.48], [2.09, 0.01, 36.12], [0.0, 0.0, 35.59], [3.13, 3.14, 34.62], [1.05, 3.14, 33.71], [3.13, 3.14, 32.88], [0.0, 0.01, 32.02], [2.09, 0.0, 31.15], [2.09, 2.09, 30.29], [3.13, 3.14, 29.35], [1.04, 3.14, 28.67], [3.13, 3.14, 27.03], [1.04, 3.14, 26.35], [2.09, 0.0, 25.4], [2.09, 2.09, 24.54], [2.09, 0.0, 23.69], [1.04, 3.14, 22.83], [1.05, 1.05, 21.97], [1.04, 3.14, 21.11], [2.09, 0.0, 20.17], [4.18, 0.0, 19.53], [0.0, 2.1, 36.12], [2.09, 2.09, 35.59], [1.05, 1.05, 34.62], [3.13, 1.05, 33.71], [1.04, 1.05, 32.88], [2.09, 2.09, 32.02], [0.0, 2.09, 31.15], [0.0, 0.0, 30.29], [1.04, 1.05, 29.35], [3.13, 1.05, 28.67], [1.05, 1.05, 27.03], [3.13, 1.05, 26.35], [0.0, 2.09, 25.4], [0.0, 0.0, 24.54], [0.0, 2.09, 23.69], [3.14, 1.05, 22.83], [3.13, 3.14, 21.97], [3.14, 1.05, 21.11], [0.0, 2.09, 20.16], [2.09, 2.09, 19.5]], "relaxed_positions_A": [[2.09, 2.09, 7.27], [4.18, 4.18, 7.08], [4.17, 2.09, 9.2], [2.09, 0.0, 9.2], [2.09, 2.09, 9.32], [2.09, 2.09, 11.36], [0.0, 0.0, 11.35], [4.18, 2.09, 13.42], [2.09, 4.18, 13.42], [2.09, 2.09, 13.44], [2.09, 2.09, 15.52], [0.0, 0.0, 15.55], [0.0, 2.09, 17.75], [2.09, 0.0, 17.75], [2.09, 2.09, 17.54], [2.09, 0.0, 36.19], [0.0, 0.0, 35.66], [3.14, 3.14, 34.69], [1.05, 3.14, 33.78], [3.13, 3.14, 32.95], [0.0, 0.0, 32.09], [2.09, 0.0, 31.22], [2.09, 2.09, 30.36], [3.13, 3.14, 29.42], [1.04, 3.14, 28.74], [3.13, 3.14, 27.1], [1.05, 3.14, 26.42], [2.09, 0.0, 25.47], [2.09, 2.09, 24.61], [2.09, 0.0, 23.74], [1.05, 3.14, 22.87], [1.05, 1.05, 22.01], [1.04, 3.14, 21.14], [2.09, 0.0, 20.19], [4.18, 0.0, 19.55], [0.0, 2.09, 36.19], [2.09, 2.09, 35.66], [1.05, 1.05, 34.69], [3.14, 1.05, 33.78], [1.05, 1.05, 32.95], [2.09, 2.09, 32.09], [0.0, 2.09, 31.22], [0.0, 0.0, 30.36], [1.05, 1.05, 29.42], [3.13, 1.05, 28.74], [1.05, 1.05, 27.1], [3.13, 1.05, 26.42], [0.0, 2.09, 25.47], [0.0, 0.0, 24.61], [0.0, 2.09, 23.74], [3.13, 1.05, 22.87], [3.13, 3.13, 22.01], [3.14, 1.05, 21.14], [0.0, 2.09, 20.19], [2.09, 2.09, 19.54]], "largest_force_eV_per_A": 0.011}, "run_times": ["structure search with the learned potential PET-MAD and D3 (55 atoms): 89 s on 16 vCPUs (AMD EPYC).", "r²SCAN+rVV10 relaxation of a slab in our DFT code, 3 runs (15 to 55 atoms): 31 to 93 s each on 16 vCPUs (AMD EPYC, Intel Xeon).", "r²SCAN+rVV10 single point of a slab in our DFT code, 3 runs (15 to 55 atoms): 12 to 87 s each on 16 vCPUs (AMD EPYC, Intel Xeon)."]}